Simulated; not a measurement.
{"formula": "HgMnO3", "space_group": "P-1", "property": "Bader charges", "method": {"name": "r²SCAN+U (U = 1.7 eV on Mn), with Bader's analysis of the density", "program": "our DFT code", "known_error": "In our tests on over 100 crystals, our DFT code's and VASP's mean charges of an element differed by 0.01 e in the median, and by about 0.3 e at most, in perchlorates, where our DFT code's match a calculation with all the electrons."}, "notes": ["A Bader charge is not an oxidation state: in a salt it's usually smaller, and in an alloy it also counts how the atoms share the space.", "Our own script averages the atoms' charges, and gives any maximum of the density on a bond between two like atoms of a non-metal or metalloid to those atoms.", "The values leave out spin–orbit coupling.", "The remaining notes are on the crystal's structure and ground state.", "In our tests on oxides, the gap in r²SCAN with a U missed measured ones by 0.5 eV on average, and was about as often too wide as too narrow.", "r²SCAN+U can choose the wrong magnetic order, or give one to a crystal that really has none."], "values": {"mean_charges_e": {"Hg": 1.1, "Mn": 2.0, "O": -1.03}, "mean_basin_volumes_Å3": {"Hg": 17.7, "Mn": 6.8, "O": 11.8}}, "structure": {"cell": {"a": 5.125, "b": 5.136, "c": 5.844, "alpha": 96.1, "beta": 109.5, "gamma": 119.09}, "sites": [["Hg", "2i", 0.2337, 0.1393, 0.3915], ["Mn", "2i", 0.3262, 0.6669, 0.9911], ["O", "2i", 0.1225, 0.6905, 0.2034], ["O", "2i", 0.2741, 0.93, 0.807], ["O", "2i", 0.488, 0.5184, 0.7893]], "relaxed_in": "r²SCAN+U (U = 1.7 eV on Mn)", "starting_structure": "a calculated one from the Open Quantum Materials Database"}, "ground_state": {"method": "r²SCAN+U", "program": "our DFT code", "energy_above_hull_meV_per_atom": 44, "magnetic_order": "antiferromagnetic"}, "notes_on_the_results": {"notes": ["The remaining notes are on the crystal's structure and ground state.", "The crystal's relaxation began in space group R-3 with 10 atoms in the primitive cell, and didn't keep that symmetry."]}, "run_times": {"this_property": ["Our DFT code, r²SCAN+U single point with Bader charges (20 atoms, 200 k-points, spin-polarised): 65 s on 16 vCPUs (Intel Xeon)."]}}